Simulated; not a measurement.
{"molecule": "YI2", "what": "The cross section and rate for the ionisation of yttrium diiodide by electrons, with its polarisability, in the gas", "formula": "I2Y", "about": "Each species is calculated as one molecule in vacuum, in its lowest form found. Molecules are chosen to fill series, and some have never been made.", "series": ["The ions of MI2, in the gas", "The ions of YX2, in the gas", "The ions of YIₙ, in the gas"], "method": {"structure": "The lowest form found of the neutral, a doublet, from starts that the learned potential OrbMol-v2 proposed. It was relaxed in ωB97X-D3(BJ), in PySCF.", "cross_section": "The binary-encounter-Bethe (BEB) model of Kim and Rudd (Phys. Rev. A 50, 3954), a formula with no fitted constant, on the binding and kinetic energies of Hartree–Fock orbitals from PySCF 2.15.1. Those are in def2-TZVP. The level with the largest share (99%) of the orbital that ωB97X-D3(BJ)'s ion lacks is moved to ωB97M-V's vertical ionisation energy, as is any that lies above that, and the others keep Hartree–Fock's energies, which are often too deep. The rates depend strongly on those levels, so they're rougher than the peak. It's the total over all the ions that a collision gives, but leaves out excitation followed by autoionisation. Orbitals of like energies are listed together. Atoms beyond Ne have that basis uncontracted, and SBKJC core potentials, after Huo and Kim (Chem. Phys. Lett. 319, 576). Ionisation from those cores is left out.", "on_G₀W₀'s_levels": "The same sum, on ωB97X-D3(BJ)'s orbitals in that basis, with their binding energies from PySCF's G₀W₀ (density-fitted, by analytic continuation), and with no level moved. Each estimates a band of the photoelectron spectrum, without spin–orbit coupling, though beyond about 20 eV a real band often breaks up into satellites. Levels that DFT puts deeper than 40 eV only keep DFT's energies, and are marked so. A level's make-up is Löwdin's, in the free atoms' orbitals. Each spin has levels of its own, which only roughly stand for the ion's multiplets.", "dipole_and_polarisability": "ωB97M-V without its VV10 term, in PySCF, with all electrons in x2c-TZVPPall and diffuse functions. The polarisability is the electronic part alone, from the dipole in small static fields."}, "checks_against_measurements": ["On 1 measured peak cross section of a transition metal's compound, BEB on Hartree–Fock's levels is off by 0.30 Å² (2.0%), but that is too few to judge. BEB on G₀W₀'s levels is off by 9.7%.", "The rates, and the cross sections away from the peak, aren't checked.", "On 23 measured first photoelectron bands of transition metals' compounds (mostly closed shells), G₀W₀ is off by a mean of 0.25 eV (2.6%) and at most 0.7 eV, which passes the limit of 5% that was set beforehand. Their deeper levels aren't checked.", "On 16 measured polarisabilities (of hydrides, halides, three metallocenes and OsO4), ωB97M-V is off by a mean of 0.31 Å³ (3.6%), which passes the limit of 6% that was set beforehand, as do its trends. It had no case like this one, so this counts as unchecked."], "vertical_ionisation_energy_eV": {"ωB97M-V": 6.53, "PBE0-D3(BJ)": 6.5, "r²SCAN-D4": 6.44, "B2GP-PLYP-D3(BJ)": 6.5, "CCSD(T)": 6.52}, "Hartree–Fock_orbitals_[binding_eV,kinetic_eV,electrons]": [[6.9, 14.1, 1, "moved to the ionisation energy"], [10.3, 12.6, 6], [10.4, 12.5, 2], [10.8, 15.7, 2], [11.7, 14.6, 2], [23.8, 11.0, 4], [37.2, 36.4, 5], [37.8, 35.7, 1], [62.6, 24.4, 2]], "BEB_cross_section_Å²": {"8 eV": 0.442, "10 eV": 0.982, "12 eV": 2.9, "15 eV": 6.31, "20 eV": 10.2, "30 eV": 14.0, "50 eV": 15.7, "70 eV": 15.2, "100 eV": 13.8, "200 eV": 9.98, "500 eV": 5.47, "1000 eV": 3.23}, "its_peak": {"eV": 52, "Å²": 15.7}, "BEB_rate_coefficient_for_Maxwellian_electrons_m³_per_s": {"kT = 2 eV": {"value": 1.7e-15, "with_the_methods'_highest_and_lowest_ionisation_energies": [1.7e-15, 1.8e-15]}, "kT = 3 eV": {"value": 9.1e-15, "with_the_methods'_highest_and_lowest_ionisation_energies": [9.1e-15, 9.3e-15]}, "kT = 5 eV": {"value": 4.2e-14, "with_the_methods'_highest_and_lowest_ionisation_energies": [4.2e-14, 4.2e-14]}, "kT = 10 eV": {"value": 1.6e-13, "with_the_methods'_highest_and_lowest_ionisation_energies": [1.6e-13, 1.6e-13]}}, "on_G₀W₀'s_levels": {"G₀W₀_levels_[binding_eV,kinetic_eV,electrons,make-up]": [[6.7, 16.4, 1, "52% Y 5s, 38% Y 4d"], [9.9, 12.9, 6, "95% I 5p"], [10.0, 12.9, 2, "84% I 5p"], [10.3, 15.9, 2, "86% I 5p"], [11.1, 14.9, 2, "80% I 5p"], [20.4, 11.2, 4, "89% I 5s"], [33.5, 36.0, 4, "98% Y 4p"], [33.9, 36.3, 2, "100% Y 4p"], [55.4, 24.6, 2, "99% Y 4s", "DFT's"]], "BEB_cross_section_Å²": {"8 eV": 0.344, "10 eV": 0.893, "12 eV": 3.4, "15 eV": 7.0, "20 eV": 11.0, "30 eV": 15.2, "50 eV": 17.0, "70 eV": 16.4, "100 eV": 14.9, "200 eV": 10.7, "500 eV": 5.84, "1000 eV": 3.44}, "its_peak": {"eV": 50, "Å²": 17.0}, "BEB_rate_coefficient_for_Maxwellian_electrons_m³_per_s": {"kT = 2 eV": 1.8e-15, "kT = 3 eV": 9.8e-15, "kT = 5 eV": 4.6e-14, "kT = 10 eV": 1.7e-13}, "agreement": "Its first level, at 6.68 eV, is 2% above ωB97M-V's vertical ionisation energy without its spin–orbit shift. Its peak is 8% above that on Hartree–Fock's levels, and its rate at kT = 3 eV is 8% above theirs."}, "in_ωB97M-V": {"dipole_moment_D": 2.43, "mean_polarisability_Å³": 22.3}, "atoms_in_ωB97X-D3(BJ)_Å": "Y 0.000 0.000 0.000; I 2.655 0.275 0.608; I -1.893 1.294 -1.496", "run_times": ["ωB97X-D3(BJ) relaxations of a neutral species, with its vibrations, and its single points in four functionals and with spin–orbit coupling, and its ions at that structure, its Hartree–Fock orbitals and its dipole in small fields, in PySCF (3 atoms): 429 s on 4 vCPUs (Intel Xeon).", "ωB97X-D3(BJ) single points of a neutral and its cation, with the neutral's Hartree–Fock orbitals and G0W0 levels, in PySCF (3 atoms): 67 s on 4 vCPUs (AMD EPYC)."]}